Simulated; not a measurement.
{"formula": "Li2BaSiSe4", "space_group": "I-42m", "property": "lattice thermal conductivity", "of": {"temperature_K": 600}, "method": {"name": "the phonons' Boltzmann equation with three-phonon, four-phonon and isotope scattering, and wave-like tunnelling between branches, on forces from r²SCAN+rVV10", "program": "The DFT code, phono3py 4.13 and FourPhonon 1.3, with our own scripts for the force constants", "known_error": "In our test of r²SCAN near 300 K on 7 crystals with such strongly damped phonons, it was typically a factor of 1.4 from the measured value, and mostly too low."}, "notes": ["The crystal is taken as perfectly ordered, and any mixing of its elements on one kind of site, as in a solid solution, would usually lower the conductivity, and greatly if their masses differ widely.", "The conductivity is a mean over directions, for the perfect lattice as it is at 0 K, whether or not that survives to this temperature.", "The force constants were fitted to the forces in 140 randomly displaced supercells, with Born charges found by perturbation theory with r²SCAN.", "The strongest bonds set the cubic forces' share, which says little of a loosely held atom.", "The carriers' medians are weighted by the heat that each mode carries, and that of the free path needn't be the product of the other two. These medians follow whichever modes still carry the heat, so more scattering can raise them.", "Branches are counted from the lowest at each wavevector.", "The phonons' mesh has 1,458 wavevectors, and a listed mode's share of the heat is that of all its equivalent wavevectors together. The modes nearest Γ also stand for the longer waves that the mesh misses, so their shares, and those of the lowest frequencies, depend on the mesh.", "Tunnelling between branches is in the conductivity, and is left out of the shares of the heat and of the medians.", "Wavevectors q are in the reciprocal axes of the conventional cell.", "The remaining notes are on the crystal's structure and ground state.", "The gap in r²SCAN+rVV10 is typically 20 to 30% too narrow, by our tests."], "caution": "Some of these results are doubtful; see the notes after them.", "structure": {"cell": {"a": 6.92, "c": 8.296}, "sites": [["Li", "4d", 0, 0.5, 0.25], ["Ba", "2a", 0, 0, 0], ["Si", "2b", 0, 0, 0.5], ["Se", "8i", 0.1905, 0.1905, 0.3426]], "relaxed_in": "r²SCAN+rVV10", "starting_structure": "a calculated one, made by putting other elements into a structure from the Materials Project or the Crystallography Open Database and relaxing it with the learned potential PET-OMat"}, "values": {"conductivity_W_per_m_K": 1.4, "conductivity_by_axis_W_per_m_K": {"a": 1.5, "b": 1.5, "c": 1.3}, "isotopically_pure_conductivity_W_per_m_K": 1.5, "conductivity_in_100_nm_grains_W_per_m_K": 1.2, "conductivity_by_axis_within_one_100_nm_grain_W_per_m_K": {"a": 1.3, "b": 1.3, "c": 1.1}, "frequency_below_which_heat_is_carried_in_100_nm_grains_cm-1": {"50%": 49, "90%": 109}, "percent_of_heat_by_the_lowest_three_branches_in_100_nm_grains": 74, "lattice_thermal_diffusivity_mm2_per_s": 0.89, "isochoric_heat_capacity_MJ_per_m3_K": 1.63, "heat_carriers": {"median_free_path_nm": 13, "median_speed_km_per_s": 2.0, "median_lifetime_ps": 6.0, "percent_of_heat_capacity_that_carries_half_the_heat": 1.5}, "frequency_below_which_heat_is_carried_cm-1": {"50%": 45, "90%": 95}, "percent_of_heat_by_frequency_cm-1": {"0 to 20": 17, "20 to 40": 26, "40 to 60": 30, "60 to 80": 13, "80 to 100": 5, "100 to 120": 4, "120 to 140": 2, "over 140": 4}, "percent_of_heat_by_branch": {"1": 27, "2": 27, "3": 25, "4": 5, "5": 3, "6": 3, "7 to 24": 11}, "modes_that_carry_the_most_heat": [{"branch": 3, "at": "q = (1/9, 1/9, 1/9)", "equivalent_wavevectors": 8, "frequency_cm-1": 37, "speed_km_per_s": 4.0, "lifetime_ps": 12, "percent_of_heat": 2.4}, {"branch": 2, "at": "q = (1/9, 0, 1/9)", "equivalent_wavevectors": 8, "frequency_cm-1": 17, "speed_km_per_s": 2.4, "lifetime_ps": 29, "percent_of_heat": 2.3}, {"branch": 3, "at": "q = (1/9, 0, 0)", "equivalent_wavevectors": 4, "frequency_cm-1": 22, "speed_km_per_s": 4.0, "lifetime_ps": 16, "percent_of_heat": 2.3}, {"branch": 3, "at": "q = (1/9, 0, 1/9)", "equivalent_wavevectors": 8, "frequency_cm-1": 27, "speed_km_per_s": 3.9, "lifetime_ps": 11, "percent_of_heat": 2.3}, {"branch": 1, "at": "q = (1/9, 0, 0)", "equivalent_wavevectors": 4, "frequency_cm-1": 12, "speed_km_per_s": 2.2, "lifetime_ps": 49, "percent_of_heat": 2.0}, {"branch": 2, "at": "q = (0, 0, 1/9)", "equivalent_wavevectors": 2, "frequency_cm-1": 10, "speed_km_per_s": 2.1, "lifetime_ps": 110, "percent_of_heat": 1.7}, {"branch": 1, "at": "q = (0, 0, 1/9)", "equivalent_wavevectors": 2, "frequency_cm-1": 10, "speed_km_per_s": 2.1, "lifetime_ps": 110, "percent_of_heat": 1.7}, {"branch": 1, "at": "q = (1/9, 0, 1/9)", "equivalent_wavevectors": 8, "frequency_cm-1": 14, "speed_km_per_s": 2.0, "lifetime_ps": 30, "percent_of_heat": 1.7}], "heat_capacity_weighted_anharmonic_linewidth_percent_of_frequency": 7.1, "that_linewidth_without_four_phonon_scattering_percent": 2.8, "cubic_forces_at_classical_thermal_displacements_percent_of_harmonic": 25, "four_phonon_percent_of_heat_carrying_phonons_scattering": 14, "tunnelling_percent_of_conductivity": 9}, "ground_state": {"method": "r²SCAN+rVV10", "program": "dft", "energy_above_hull_meV_per_atom": 0, "magnetic_order": "none"}, "notes_on_the_results": {"notes": ["The conductivity would be 16% higher without four-phonon scattering, and 1% lower in the relaxation-time approximation.", "Our own correction for the longest sound waves, which phono3py's mesh samples poorly, gives 8% of the conductivity.", "The grains' walls are taken to scatter every phonon. The conductivity in grains includes 0.13 W/(m K) of tunnelling, which was calculated again with the walls' scattering added to the modes' widths. The values by axis within one grain include tunnelling.", "Tunnelling isn't calculated again for the mean values without four-phonon scattering and with one isotope of each element, but is held at 0.13 W/(m K).", "By the fitted force constants, the lowest optical mode at Γ is 66 cm⁻¹, with 67% of its kinetic energy on Se and 31% on Ba; and the lowest mode of the waves that double the cell, at q = (1/2, 1/2, 0), is 41 cm⁻¹, with 57% of its kinetic energy on Ba and 40% on Se. A mode can be low because its atoms are heavy, so these shares needn't show which atom is held most loosely.", "At 600 K its phonons are strongly damped. Heat then also shifts their frequencies, which is left out, and can change the value by a third or more.", "A separate calculation of its harmonic spectrum, by frozen waves, found no imaginary mode at its own wavevectors."]}, "run_times": {"this_property": ["Drawing of randomly displaced supercells: 1 s on 4 vCPUs (Intel Xeon).", "r²SCAN+rVV10 single point, 112 runs: from 6 s (32 atoms, 12 k-points) to 28 s (40 atoms, 9 k-points) on 16 vCPUs, summing to 28 min.", "r²SCAN+rVV10 single point, 32 runs (24 atoms): from 16 s (9 k-points) to 33 s (12 k-points) on 4 vCPUs (Intel Xeon), summing to 13 min.", "r²SCAN DFPT permittivity and Born charges with their ground state (8 atoms, 72 k-points, further k-points of its own for the field's response): 41 s on 4 vCPUs (Intel Xeon).", "phono3py and FourPhonon, phonon Boltzmann transport with three-phonon scattering and randomly sampled four-phonon processes, after a fit of force constants to given forces (8 atoms, 1,458 three-phonon q-points): 4.4 min on 16 vCPUs (AMD EPYC).", "Together these used 9.4 vCPU-hours."]}}